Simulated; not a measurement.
{"series": "CH3C(CH2)CH3*, on the clean faces of conductors", "what_changes": "the face", "about": "These values are gathered from the members' own records, and the series may have further members that aren't given here. A pair of members is compared in the methods that have both. The methods disagree on it if two put it in opposite orders, each by more than any stated margin, and it's otherwise too close to tell if one is within that margin. Signs are counted likewise. A percentage is null where the mean size is within the margin. Agreement between methods doesn't show that they're right.", "quantities": [{"quantity": "the energy of CH3C(CH2)CH3(g) → CH3C(CH2)CH3*, in eV", "methods_and_checks": ["Plane-wave PAW DFT. rev-vdW-DF2 made the structures and vibrations, from starts that learned potentials proposed, and r²SCAN+rVV10, optB88-vdW and RPBE are single points on those structures. optB88-vdW is close kin to rev-vdW-DF2, so their agreement shows little, and RPBE has no dispersion, so it binds large fragments too weakly. A star marks what is adsorbed. Each fragment is alone in its cell on a clean face, where a film that grows is crowded and rough. Energies are electronic, with no zero-point energy unless they say so. Against 9 binding energies of H, O and small molecules on Ru, Rh and Ir, derived from measurements, the mean absolute error was 0.33 eV (29% of the mean size) in rev-vdW-DF2, 0.49 (43%) in r²SCAN+rVV10, 0.33 (29%) in optB88-vdW and 0.29 (25%) in RPBE. In rev-vdW-DF2, all of them were too strong. RPBE's error is mostly that of NH₃ and two alkanes, which it binds too weakly or not at all. In rev-vdW-DF2, 7 differences between them of over 0.2 eV (0.61 on average) were 25% off, and 100% had the right sign. So rev-vdW-DF2 missed our pass mark (0.2 eV and 25%, with differences under 50% off and 85% right in sign). Trends between faces are barely tested. No measured case had a halogen, a precursor or a large ligand, or was on Mo or a compound."], "members": [{"member": "Al₃Sc(111)", "rev-vdW-DF2": -0.63, "r²SCAN+rVV10": -0.67, "optB88-vdW": -0.69, "RPBE": 0.06}, {"member": "Al₃Ti(110)", "rev-vdW-DF2": -0.53, "r²SCAN+rVV10": -0.56, "optB88-vdW": -0.58, "RPBE": 0.11}, {"member": "CoAl(110)", "rev-vdW-DF2": -1.22, "r²SCAN+rVV10": -1.47, "optB88-vdW": -1.1, "RPBE": -0.08}, {"member": "CsCl-type RuSi(110)", "rev-vdW-DF2": -0.83, "r²SCAN+rVV10": -0.95, "optB88-vdW": -0.82, "RPBE": 0.25}, {"member": "Cu(111)", "rev-vdW-DF2": -0.52, "r²SCAN+rVV10": -0.72, "optB88-vdW": -0.6, "RPBE": 0.34}, {"member": "D0₂₃-ZrAl₃(110)", "rev-vdW-DF2": -0.89, "r²SCAN+rVV10": -0.87, "optB88-vdW": -0.96, "RPBE": -0.07}, {"member": "HfN(100)", "rev-vdW-DF2": -0.9, "r²SCAN+rVV10": -1.37, "optB88-vdW": -1.1, "RPBE": -0.03}, {"member": "Ir(111)", "rev-vdW-DF2": -1.29, "r²SCAN+rVV10": -1.56, "optB88-vdW": -1.28, "RPBE": -0.03}, {"member": "Mo(110)", "rev-vdW-DF2": -1.6, "r²SCAN+rVV10": -1.81, "optB88-vdW": -1.51, "RPBE": -0.38}, {"member": "Mo(111)", "rev-vdW-DF2": -1.38, "r²SCAN+rVV10": -1.63, "optB88-vdW": -1.32, "RPBE": -0.14}, {"member": "Mo(321)", "rev-vdW-DF2": -1.68, "r²SCAN+rVV10": -1.95, "optB88-vdW": -1.67, "RPBE": -0.79}, {"member": "Mo₃Si(110)", "rev-vdW-DF2": -0.59, "r²SCAN+rVV10": -0.65, "optB88-vdW": -0.66, "RPBE": 0.22}, {"member": "Mo₅Si₃(110)", "rev-vdW-DF2": -1.36, "r²SCAN+rVV10": -1.5, "optB88-vdW": -1.37, "RPBE": -0.46}, {"member": "Ni(111)", "rev-vdW-DF2": -1.11, "r²SCAN+rVV10": -1.34, "optB88-vdW": -1.06, "RPBE": 0.18}, {"member": "NiAl(100)", "rev-vdW-DF2": -1.6, "r²SCAN+rVV10": -1.68, "optB88-vdW": -1.67, "RPBE": -0.68}, {"member": "NiAl(110)", "rev-vdW-DF2": -0.49, "r²SCAN+rVV10": -0.55, "optB88-vdW": -0.57, "RPBE": 0.18}, {"member": "Ni₂Al₃(10-11)", "rev-vdW-DF2": -1.48, "r²SCAN+rVV10": -1.55, "optB88-vdW": -1.56, "RPBE": -0.64}, {"member": "Rh(111)", "rev-vdW-DF2": -1.29, "r²SCAN+rVV10": -1.62, "optB88-vdW": -1.22, "RPBE": 0.04}, {"member": "RhAl(110)", "rev-vdW-DF2": -0.93, "r²SCAN+rVV10": -1.1, "optB88-vdW": -0.89, "RPBE": 0.1}, {"member": "Ru(0001)", "rev-vdW-DF2": -1.48, "r²SCAN+rVV10": -1.8, "optB88-vdW": -1.35, "RPBE": -0.14}, {"member": "Ru(10-11)", "rev-vdW-DF2": -1.59, "r²SCAN+rVV10": -1.88, "optB88-vdW": -1.48, "RPBE": -0.35}, {"member": "Ru(10-15)", "rev-vdW-DF2": -1.8, "r²SCAN+rVV10": -2.09, "optB88-vdW": -1.77, "RPBE": -0.7}, {"member": "RuAl(100)", "rev-vdW-DF2": -0.82, "r²SCAN+rVV10": -0.66, "optB88-vdW": -0.92, "RPBE": -0.01}, {"member": "RuAl(110)", "rev-vdW-DF2": -1.28, "r²SCAN+rVV10": -1.46, "optB88-vdW": -1.2, "RPBE": -0.19}, {"member": "TaSi₂(10-12)", "rev-vdW-DF2": -0.93, "r²SCAN+rVV10": -1.12, "optB88-vdW": -0.91, "RPBE": 0.15}, {"member": "TiN(100)", "rev-vdW-DF2": -0.64, "r²SCAN+rVV10": -0.79, "optB88-vdW": -0.76, "RPBE": 0.29}, {"member": "W(110)", "rev-vdW-DF2": -1.7, "r²SCAN+rVV10": -2.02, "optB88-vdW": -1.58, "RPBE": -0.5}, {"member": "hexagonal MoSi₂(10-11)", "rev-vdW-DF2": -1.33, "r²SCAN+rVV10": -1.53, "optB88-vdW": -1.31, "RPBE": -0.4}, {"member": "tetragonal MoSi₂(110)", "rev-vdW-DF2": -1.16, "r²SCAN+rVV10": -1.3, "optB88-vdW": -1.09, "RPBE": 0.16}, {"member": "tetragonal MoSi₂(112)", "rev-vdW-DF2": -1.19, "r²SCAN+rVV10": -1.34, "optB88-vdW": -1.19, "RPBE": -0.23}, {"member": "tetragonal WSi₂(112)", "rev-vdW-DF2": -1.26, "r²SCAN+rVV10": -1.43, "optB88-vdW": -1.26, "RPBE": -0.29}, {"member": "β-Mo₂N(001)", "rev-vdW-DF2": -1.43, "r²SCAN+rVV10": -1.68, "optB88-vdW": -1.44, "RPBE": -0.12}, {"member": "γ-TiAl(110)", "rev-vdW-DF2": -0.52, "r²SCAN+rVV10": -0.56, "optB88-vdW": -0.58, "RPBE": 0.09}, {"member": "ε-TaN(10-11)", "rev-vdW-DF2": -1.93, "r²SCAN+rVV10": -2.23, "optB88-vdW": -1.9, "RPBE": -0.57}, {"member": "η₂-CuAl(001)", "rev-vdW-DF2": -1.13, "r²SCAN+rVV10": -1.1, "optB88-vdW": -1.26, "RPBE": -0.22}, {"member": "θ-CuAl₂(001)", "rev-vdW-DF2": -0.97, "r²SCAN+rVV10": -1.15, "optB88-vdW": -1.04, "RPBE": -0.12}, {"member": "θ-CuAl₂(101)", "rev-vdW-DF2": -0.47, "r²SCAN+rVV10": -0.57, "optB88-vdW": -0.52, "RPBE": 0.16}], "agreement": {"margin": 0.05, "all methods but RPBE": {"on_each_member's_sign": {"agree": 37, "disagree": 0}, "on_each_pair's_order": {"agree": 559, "disagree": 30, "too_close_to_tell": 77}}, "all methods": {"on_each_member's_sign": {"agree": 20, "disagree": 13, "too_close_to_tell": 4}, "on_each_pair's_order": {"agree": 466, "disagree": 105, "too_close_to_tell": 95}}, "r²SCAN+rVV10 against rev-vdW-DF2": {"on_each_member's_sign": {"agree": 37, "disagree": 0}, "on_each_pair's_order": {"agree": 587, "disagree": 12, "too_close_to_tell": 67}, "mean_difference": -0.171, "mean_absolute_difference_as_percent_of_the_mean_size": 16.0, "mean_absolute_difference_in_changes_between_members_as_percent_of_their_mean_size": 29.0}, "optB88-vdW against rev-vdW-DF2": {"on_each_member's_sign": {"agree": 37, "disagree": 0}, "on_each_pair's_order": {"agree": 588, "disagree": 6, "too_close_to_tell": 72}, "mean_difference": -0.00649, "mean_absolute_difference_as_percent_of_the_mean_size": 5.7, "mean_absolute_difference_in_changes_between_members_as_percent_of_their_mean_size": 18.9}, "RPBE against rev-vdW-DF2": {"on_each_member's_sign": {"agree": 20, "disagree": 13, "too_close_to_tell": 4}, "on_each_pair's_order": {"agree": 504, "disagree": 66, "too_close_to_tell": 96}, "mean_difference": 1.0, "mean_absolute_difference_as_percent_of_the_mean_size": 88.5, "mean_absolute_difference_in_changes_between_members_as_percent_of_their_mean_size": 54.6}}}]}